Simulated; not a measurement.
{"material": "amorphous SiO₂/largely crystalline HfO₂ with an oxide layer of 75% Tb and 25% Sc", "family": "dipole layers between amorphous silica and largely crystalline hafnia", "design": {"dopant": "Sc", "codopant": "Tb", "share": 75}, "added_cations_1e14_per_cm2": {"Sc": 1.81, "Tb": 5.44}, "method": "Learned potentials made this structure. NEP89 quenched the two films, and PET-MAD relaxed them, and then, with every mass set to 25 u, melted the middle of the stack at 5000 K, held it at 3200 K for 4.5 ps, cooled it to 1400 K in 9 ps and then to 100 K, and relaxed it. r²SCAN in our DFT code at 500 eV (PAW, Γ point, dipole correction) then relaxed it for up to 12 steps, towards 0.12 eV/Å. Atoms tagged 0 stayed where the potentials put them, and those tagged 2 moved as one body. The undoped stacks' and crystalline oxides' values were calculated beforehand in our DFT code, with the same PAW files. A threshold shift is the vacuum step of a blank, which is the same stack with a layer of HfO₂, less this stack's. The learned potential is poor for open 4f shells, so it melted Y in place of Tb, and only the DFT relaxation tells the two apart. There Tb is trivalent, with its 4f electrons held in the core, so their levels are left out of the gap.", "check_against_measurements": "This method missed its check: for six elements, differences between mean shifts were 0.32 V off, where 0.25 was allowed and predicting no change gives 0.44. That supports a large change's direction, and not its size. The other quantities are unchecked. Measured with Sc alone, in other stacks: −0.05 V for a whole film of its oxide, with fixed charge taken out (Adachi et al., ECS Transactions 11(4), 157, 2007). No measured shift was compared for Tb.", "limits": "There is no silicon channel, gate metal or fixed charge, and the layer was put at the interface by hand. The potentials have no explicit long-range electrostatics. PET-MAD's energies favour large dipoles more than r²SCAN's do, so it probably exaggerates differences between layers. The slab's free faces can set its gap. The melt's height is fixed by an assumed volume for each oxide, which the added thickness mostly repeats.", "note": "This is one small glass. Its step scatters from glass to glass by 0.6 to 1.2 V, depending on the layer, so only the mean of many is a prediction. A state's shares are as our DFT code divides it among the atoms, and another division would give other shares.", "caution": "Some of these results are doubtful; see the notes after them.", "zero_of_the_shifts": "The blank only adds HfO₂ to HfO₂, which should shift nothing, yet its vacuum step lies 0.26 ± 0.05 V from that of the stack with no layer, for an unknown cause. So the zero of these shifts is unsure by about that much, and those from the blank were mostly more negative than the measured ones. This layer's mean shift is negative from the blank and positive from the stack with no layer, so the calculation doesn't show which way it moves a threshold.", "threshold_shift_of_all_cells_V": {"mean": -0.254, "standard_error": 0.078, "cells": 127, "mean_from_the_stack_with_no_layer": 0.014}, "r2SCAN": {"vacuum_step_hafnia_less_silica_eV": -1.114, "slab_gap_eV": 4.367, "highest_filled_state_shares": {"Si": 0.02, "O": 0.95, "Hf": 0.0, "Tb": 0.03, "Sc": 0.0}, "lowest_empty_state_shares": {"Si": 0.0, "O": 0.4, "Hf": 0.59, "Tb": 0.0, "Sc": 0.0}, "threshold_shift_V": -0.126, "largest_force_left_eV_per_angstrom": 0.105, "dopants": {"Sc": {"effective_coordination_number": 4.11, "oxygen_bond_angstrom": 2.025, "share_of_its_oxygens_on_Si": 0.43, "share_of_its_oxygens_on_Hf": 0.43}, "Tb": {"effective_coordination_number": 4.82, "oxygen_bond_angstrom": 2.245, "share_of_its_oxygens_on_Si": 0.54, "share_of_its_oxygens_on_Hf": 0.54}}, "Si_O_Si_bridges": 40, "oxygens_on_one_Si": 16, "O_O_bonds": 0}, "structure_from_the_learned_potentials": {"cell_angstrom": [10.5, 10.5, 29.0], "elements": "Si Si O O O O Si Si O Si Si Si O O Si O O O O O Si Si Si O Si Si O O Si Si O Si O O O O O Si Si O O O O O O O O O O O Si O Si O O O Si O O O Si O O O O O O O O Si Si O O O O O Hf Hf Hf O O O Hf O O O O O Hf O Hf O Hf O O O O Hf O O Hf O Hf Hf Hf O O Hf Hf O Hf O O O O O Hf O O O O O Hf Hf Hf O Hf O Hf O O O O O O Hf O O O O O Hf O Hf O O O Tb Tb O O Tb O O O O Tb O O Sc Tb O Tb Sc", "tags": "11101110100010000010101010011111000100001110011001001010010111100110010111211111121212222121212112221222111211222212111221212112221111222222112111111111111111111111", "positions_angstrom": [[9.842, 7.604, 12.888], [8.098, 1.123, 9.124], [1.862, 5.68, 9.522], [2.651, 1.291, 7.148], [4.286, 8.02, 13.69], [8.895, 8.595, 12.0], [5.395, 6.813, 13.514], [8.625, 1.405, 6.038], [0.798, 5.928, 16.434], [2.862, 2.906, 7.078], [1.826, 6.92, 8.431], [10.411, 3.842, 5.989], [4.518, 5.7, 12.611], [6.499, 3.457, 7.312], [7.624, 4.631, 7.356], [4.256, 3.054, 6.157], [7.015, 5.874, 6.532], [8.949, 10.359, 5.616], [6.62, 7.343, 12.599], [7.37, 8.236, 5.49], [3.467, 0.715, 15.796], [3.783, 0.12, 7.185], [2.25, 4.085, 9.778], [3.461, 9.398, 6.154], [7.314, 8.502, 11.654], [7.291, 8.768, 8.696], [8.755, 1.414, 7.682], [4.921, 2.929, 12.65], [0.644, 0.724, 15.839], [0.491, 1.513, 10.459], [6.528, 9.868, 11.817], [4.693, 4.233, 11.78], [2.096, 7.242, 5.285], [6.136, 8.044, 7.806], [7.091, 1.838, 5.552], [3.497, 2.024, 16.726], [9.135, 4.276, 6.901], [0.604, 6.722, 5.772], [6.324, 7.329, 6.343], [3.176, 3.6, 8.537], [2.04, 0.7, 14.977], [9.454, 1.042, 10.036], [1.01, 3.024, 9.936], [7.843, 4.937, 8.92], [9.776, 2.42, 5.407], [7.313, 7.99, 10.095], [1.719, 8.296, 9.307], [1.421, 3.504, 6.572], [3.222, 7.095, 7.608], [7.255, 2.382, 9.732], [3.409, 7.758, 6.13], [8.639, 8.682, 7.737], [8.499, 4.713, 12.956], [4.869, 7.239, 5.621], [3.274, 9.355, 11.139], [10.0, 7.893, 5.507], [8.78, 8.806, 6.089], [1.53, 0.422, 9.837], [7.026, 10.352, 8.944], [9.794, 0.818, 14.921], [7.346, 3.966, 10.179], [0.584, 9.801, 16.669], [3.205, 4.173, 11.082], [5.224, 0.85, 6.961], [3.758, 9.966, 8.646], [0.395, 1.559, 12.051], [5.866, 4.449, 10.659], [0.204, 5.249, 5.152], [0.657, 6.54, 7.39], [2.569, 9.675, 9.743], [5.748, 2.313, 6.44], [9.682, 8.1, 14.389], [9.287, 6.074, 12.712], [6.198, 2.588, 20.148], [7.919, 2.51, 23.843], [8.94, 9.596, 19.913], [7.54, 6.005, 18.444], [4.755, 4.314, 19.602], [4.736, 7.709, 19.644], [5.598, 6.492, 15.104], [3.698, 9.59, 19.588], [2.669, 6.015, 23.836], [9.983, 7.813, 19.811], [10.361, 2.513, 23.786], [7.55, 2.645, 16.38], [7.921, 6.009, 23.838], [2.663, 9.514, 23.84], [10.315, 7.766, 21.829], [9.066, 7.762, 23.415], [3.333, 4.416, 18.048], [6.479, 9.51, 22.315], [8.946, 2.372, 19.945], [9.067, 0.759, 23.418], [0.801, 4.192, 18.213], [7.592, 4.257, 22.026], [6.136, 4.377, 18.056], [8.697, 4.172, 18.268], [3.813, 0.761, 23.416], [5.065, 0.76, 21.831], [7.594, 0.758, 22.029], [2.182, 2.643, 18.17], [5.066, 7.759, 21.829], [3.813, 7.763, 23.413], [3.815, 4.262, 23.417], [10.223, 0.756, 19.698], [6.204, 9.463, 20.153], [4.755, 0.377, 14.872], [1.23, 6.015, 22.309], [7.427, 9.561, 18.452], [6.181, 6.028, 20.099], [6.479, 6.009, 22.314], [7.593, 7.761, 22.027], [5.065, 4.26, 21.832], [10.316, 0.761, 21.83], [0.95, 9.418, 20.176], [10.362, 6.014, 23.783], [2.043, 5.976, 18.347], [8.698, 0.732, 17.979], [3.703, 2.417, 19.601], [2.343, 7.765, 22.021], [2.344, 0.764, 22.024], [3.631, 6.025, 19.922], [6.478, 2.507, 22.316], [7.491, 2.455, 18.483], [1.227, 9.514, 22.31], [8.914, 6.023, 19.938], [4.848, 0.77, 19.781], [10.357, 9.514, 23.785], [1.23, 2.513, 22.312], [2.668, 2.514, 23.841], [6.131, 0.787, 18.264], [8.181, 5.75, 16.406], [8.62, 7.827, 18.156], [3.34, 7.583, 17.94], [5.104, 9.51, 23.783], [9.066, 4.258, 23.413], [5.11, 2.51, 23.789], [5.112, 6.014, 23.789], [7.914, 9.51, 23.848], [2.344, 4.263, 22.026], [0.947, 5.971, 20.129], [10.056, 4.185, 19.81], [10.316, 4.259, 21.827], [2.086, 9.337, 18.263], [0.876, 7.589, 12.424], [8.362, 3.946, 11.478], [3.454, 9.888, 16.777], [5.095, 8.533, 16.04], [5.544, 0.872, 12.898], [0.786, 7.753, 18.265], [0.951, 2.58, 20.184], [6.502, 4.519, 15.664], [7.48, 1.276, 13.774], [0.633, 2.189, 16.614], [1.504, 0.755, 18.589], [6.048, 7.751, 18.073], [9.986, 7.671, 16.346], [9.417, 3.722, 13.94], [7.067, 9.544, 16.352], [9.358, 1.815, 13.208], [9.972, 4.198, 16.301], [7.05, 4.798, 13.625], [2.863, 7.51, 12.053], [7.846, 0.782, 15.681]]}, "structure_after_r2SCAN": {"cell_angstrom": [10.5, 10.5, 29.0], "elements": "Si Si O O O O Si Si O Si Si Si O O Si O O O O O Si Si Si O Si Si O O Si Si O Si O O O O O Si Si O O O O O O O O O O O Si O Si O O O Si O O O Si O O O O O O O O Si Si O O O O O Hf Hf Hf O O O Hf O O O O O Hf O Hf O Hf O O O O Hf O O Hf O Hf Hf Hf O O Hf Hf O Hf O O O O O Hf O O O O O Hf Hf Hf O Hf O Hf O O O O O O Hf O O O O O Hf O Hf O O O Tb Tb O O Tb O O O O Tb O O Sc Tb O Tb Sc", "tags": "11101110100010000010101010011111000100001110011001001010010111100110010111211111121212222121212112221222111211222212111221212112221111222222112111111111111111111111", "positions_angstrom": [[9.898, 7.557, 12.858], [8.104, 1.116, 9.126], [1.873, 5.679, 9.516], [2.651, 1.291, 7.148], [4.402, 7.966, 13.638], [9.009, 8.486, 11.853], [5.498, 6.741, 13.465], [8.625, 1.405, 6.038], [0.872, 5.794, 16.315], [2.862, 2.906, 7.078], [1.826, 6.92, 8.431], [10.411, 3.842, 5.989], [4.594, 5.653, 12.574], [6.499, 3.457, 7.312], [7.624, 4.631, 7.356], [4.256, 3.054, 6.157], [7.015, 5.874, 6.532], [8.949, 10.359, 5.616], [6.73, 7.28, 12.568], [7.37, 8.236, 5.49], [3.529, 0.581, 15.684], [3.783, 0.12, 7.185], [2.253, 4.087, 9.777], [3.461, 9.398, 6.154], [7.408, 8.431, 11.609], [7.291, 8.768, 8.696], [8.755, 1.414, 7.682], [4.943, 2.888, 12.614], [0.718, 0.579, 15.714], [0.513, 1.512, 10.438], [6.656, 9.811, 11.783], [4.718, 4.196, 11.749], [2.096, 7.242, 5.285], [6.136, 8.044, 7.806], [7.091, 1.838, 5.552], [3.567, 1.904, 16.589], [9.135, 4.276, 6.901], [0.604, 6.722, 5.772], [6.324, 7.329, 6.343], [3.176, 3.6, 8.537], [2.115, 0.544, 14.848], [9.455, 1.065, 10.051], [1.011, 3.032, 9.928], [7.843, 4.937, 8.92], [9.776, 2.42, 5.407], [7.317, 7.933, 10.054], [1.726, 8.291, 9.312], [1.421, 3.504, 6.572], [3.222, 7.095, 7.608], [7.242, 2.367, 9.707], [3.409, 7.758, 6.13], [8.639, 8.682, 7.737], [8.591, 4.652, 12.885], [4.869, 7.239, 5.621], [3.277, 9.384, 11.137], [10.0, 7.893, 5.507], [8.78, 8.806, 6.089], [1.526, 0.423, 9.78], [7.026, 10.352, 8.944], [9.864, 0.71, 14.804], [7.356, 3.944, 10.153], [0.656, 9.666, 16.555], [3.22, 4.172, 11.07], [5.224, 0.85, 6.961], [3.758, 9.966, 8.646], [0.476, 1.524, 12.027], [5.878, 4.421, 10.624], [0.204, 5.249, 5.152], [0.657, 6.54, 7.39], [2.567, 9.68, 9.738], [5.748, 2.313, 6.44], [9.562, 8.082, 14.319], [9.42, 5.998, 12.667], [6.284, 2.456, 20.05], [8.0, 2.373, 23.742], [9.032, 9.464, 19.826], [7.628, 5.872, 18.379], [4.839, 4.169, 19.498], [4.813, 7.58, 19.545], [5.683, 6.389, 15.046], [3.79, 9.463, 19.465], [2.75, 5.878, 23.735], [10.079, 7.678, 19.714], [10.442, 2.376, 23.684], [7.698, 2.537, 16.3], [8.002, 5.872, 23.737], [2.743, 9.377, 23.739], [10.396, 7.628, 21.728], [9.146, 7.625, 23.314], [3.422, 4.276, 17.952], [6.56, 9.373, 22.214], [9.038, 2.243, 19.855], [9.147, 0.622, 23.316], [0.891, 4.053, 18.1], [7.673, 4.119, 21.925], [6.225, 4.235, 17.965], [8.785, 4.052, 18.193], [3.894, 0.624, 23.314], [5.146, 0.623, 21.73], [7.675, 0.62, 21.928], [2.265, 2.503, 18.046], [5.146, 7.622, 21.728], [3.894, 7.626, 23.311], [3.896, 4.125, 23.316], [10.301, 0.626, 19.596], [6.291, 9.338, 20.058], [4.837, 0.24, 14.796], [1.31, 5.878, 22.208], [7.523, 9.433, 18.37], [6.265, 5.886, 20.003], [6.56, 5.872, 22.213], [7.674, 7.624, 21.926], [5.146, 4.123, 21.731], [10.397, 0.624, 21.729], [1.04, 9.275, 20.072], [10.443, 5.877, 23.682], [2.132, 5.842, 18.226], [8.795, 0.603, 17.894], [3.798, 2.262, 19.469], [2.424, 7.628, 21.92], [2.425, 0.627, 21.923], [3.719, 5.892, 19.809], [6.559, 2.37, 22.214], [7.591, 2.328, 18.398], [1.307, 9.377, 22.209], [9.002, 5.89, 19.862], [4.942, 0.631, 19.68], [10.438, 9.377, 23.684], [1.311, 2.376, 22.211], [2.749, 2.377, 23.74], [6.225, 0.661, 18.159], [8.272, 5.623, 16.319], [8.699, 7.686, 18.09], [3.434, 7.456, 17.825], [5.185, 9.373, 23.682], [9.147, 4.121, 23.312], [5.191, 2.373, 23.688], [5.192, 5.877, 23.688], [7.995, 9.373, 23.747], [2.425, 4.126, 21.925], [1.04, 5.83, 20.021], [10.16, 4.057, 19.71], [10.397, 4.122, 21.726], [2.153, 9.206, 18.153], [0.97, 7.586, 12.528], [8.42, 3.916, 11.403], [3.505, 9.775, 16.68], [5.179, 8.423, 15.981], [5.571, 0.799, 12.822], [0.87, 7.609, 18.161], [1.043, 2.452, 20.083], [6.595, 4.389, 15.575], [7.508, 1.219, 13.719], [0.73, 2.033, 16.504], [1.584, 0.621, 18.5], [6.139, 7.622, 17.994], [10.019, 7.514, 16.25], [9.474, 3.63, 13.854], [7.17, 9.419, 16.282], [9.388, 1.727, 13.126], [10.049, 4.037, 16.196], [7.135, 4.754, 13.531], [2.943, 7.489, 12.022], [7.926, 0.656, 15.604]]}, "notes_on_the_results": {"known_limit": "Where our DFT code holds a lanthanide's 4f shell in the core, it uses pslibrary's PAW files with an added f projector. That projector was set by agreement with VASP, so a repeat in VASP isn't wholly independent. "}, "run_times": ["melt and quench of 2 cells with the learned potential PET-MAD, 64 runs (164 atoms): 1,965 to 4,419 s each on 4 vCPUs (AMD EPYC, Intel Xeon).", "r²SCAN relaxation in our DFT code, 128 runs (164 atoms): 109 to 863 s each on 16 vCPUs (AMD EPYC, Intel Xeon).", "HSE06 single point in our DFT code, 4 runs (164 atoms): 542 to 845 s each on 16 vCPUs (AMD EPYC, Intel Xeon)."]}